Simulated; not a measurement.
{"film": "amorphous In–Ga–Zn oxide (In:Ga:Zn = 2:1:2)", "defect": "two H in an oxygen vacancy", "series": "Pairs of H in oxygen vacancies in amorphous In–Ga–Zn oxide (In:Ga:Zn = 2:1:2), from site to site", "method": "Plane-wave PAW DFT in our DFT code, at the one k-point (¼, ¼, ¼) and at the film's own fixed lattice. r²SCAN found the structures, with the middle of a smooth cutoff at 330 eV in the searches and then at 540 eV. HSE06, DD-PBE0 and HISS are single points at those structures, at 510 eV. DD-PBE0 has 1/ε∞ = 0.265 of exact exchange, by the film's calculated ε∞, and HISS is a double range-separated hybrid. An even number of electrons was relaxed without spin, and then tested for a lower magnetic state in r²SCAN, but in the hybrids only at saddles with a narrow gap. \"HSE06, relaxed\" is no single point, but has each structure converged again in HSE06. At each charge DFT relaxed starting structures about the site, and for a full shell that stayed there a learned potential proposed more. The lowest form at the site was taken, which needn't be the lowest in the cell. Where hops were searched, it then settled, step by step, into any lower minimum that it reaches with its electrons kept, either over less than 0.2 eV or, if that minimum is no hop away, by a way no higher than its lowest hop. Values are for the settled form unless they say otherwise. At charge 0 only forms with both H on metals were searched, and others may lie lower. At +2, which was searched less widely, the pair is H₂, or one H on metal with a hydroxyl near it. A formation energy has the Fermi level at the conduction edge, counts O from ½O₂ and H from ½H₂ at rest, and has Kumagai and Oba's correction for a charge's images. A level (q/q′) is the Fermi level at which those charges tie. Levels are counted from the same method's conduction edge in the perfect cell, with its atoms at rest, so a negative one is in the gap and a positive one in the band. That edge is at Γ, from a 2×2×2 mesh. Electrons that spread over more than a quarter of the atoms are the band's, and give no value. Atoms' shares and charges, lengths and harmonic wavenumbers are r²SCAN's. A free energy adds the ideal gas and three modes for each atom that comes or goes, and no other change in the film's vibrations or edges. To see whether the glass itself had relaxed, each full shell's form was undone, with any missing O put back in the best of up to 25 holes. A form one hop away wasn't, and may include such a gain. It's the end of one of the lowest few hops, and others may end lower. In, Ga and Zn count as bonded to O within 2.65, 2.35 and 2.5 Å, and to H within 2.45, 2.2 and 2.25. A bond to O is broken or made if it passes that by 0.15 Å on both sides. Coordinates are in Å from the O, the vacant site, the H or the middle of two H.", "film's_making": "The film is modelled by 7 cubic, periodic and stoichiometric cells of 161 atoms, with no surface and no hydrogen of their own. A learned potential cooled each from a melt, at 10 K/ps from 1,900 to 700 K, at no pressure. 1 more of this film's cells was dropped for beginning to crystallise. r²SCAN relaxed the cells to zero pressure, though a cube keeps a shear stress of about 1 GPa, and aged them: it put a vacancy (neutral, and +2) or a proton at each O, or a hydride beside each metal atom, relaxed, undid that and relaxed again, and kept any form that was over 0.04 eV lower with no O–O or metal–metal bond. A wider search can still find lower ones. A sputtered or ALD film isn't made so, and its structure may differ.", "known_errors": "At 34 sites r²SCAN's search was repeated with twice the effort and another seed. Of their 60 forms, 49 kept their energy within 0.05 eV. Seven came out lower, by up to 0.4 eV (about 30% of r²SCAN's gap), and four higher, by up to 0.75. Forms in five compositions were relaxed again in cells eight times as large, in r²SCAN at the lower cutoff and with no new search. Some bare vacancies then gave their electrons to the band, and fell by 0.4 to 1.5 eV (30% of r²SCAN's gap or more), so the small cell can hold forms that a film wouldn't. They were all three neutral ones whose filled level lay within 0.3 eV of the conduction edge, three of 13 from there to 0.7, and seven of nine at +1 within 0.6, but none of 13 deeper forms. With electrons kept at the defect, 39 levels moved by 0.05 eV (root mean square; 4% of that gap), and 81 formation energies by 0.06, but 20 others, in which more than five atoms move over 0.5 Å, by 0.18 (15%). At the same structures, 16 r²SCAN levels differed in VASP by 0.04 eV, and 40 formation energies by 0.07 (root mean squares; 3 and 5% of the gap). From each method's conduction edge, 29 levels lay on average 0.57 eV higher in r²SCAN than in the RPA with G₀W₀'s edge, and 0.40 higher in HSE06 (19 and 14% of G₀W₀'s gap). DD-PBE0's and HISS's differed from the RPA's by 2 and 5% of it (root mean squares), though their gaps are 17% wider.", "lab_check": "We found no measured thermodynamic level or formation energy of this defect in an amorphous film, so those and their trends with composition are unchecked. HSE06's gap of amorphous InGaZnO₄ is 21% under measured ones, and DD-PBE0's and HISS's are 8 to 9% over.", "cell": {"atoms": "In28 Ga14 Zn28 O91", "side_Å": 12.71, "film's_density_g/cm³": 6.03}, "site": "cell 2, site 93 (In2GaZn), an O that was chosen at random, apart from its cell's others", "that_O_in_the_perfect_film": {"its_metals_(and_how_many_O_each_has)": "Zn at 1.88 Å (4 O), Ga at 2.07 Å (5 O), In at 2.16 Å (6 O), In at 2.34 Å (6 O)", "Bader_charge_e": -1.3, "electron's_potential_energy_over_the_mean_at_O_eV": -0.06, "atoms_within_3.5_Å_xyz": "O 0.00 0.00 0.00; Zn 1.87 0.26 0.04; Ga -0.45 -1.73 -1.05; In -1.25 -0.62 1.65; In -1.03 2.07 -0.38; O -2.07 -1.63 -0.17; O 0.72 -1.30 -2.40; O -2.58 0.97 1.00; O 0.59 2.24 -1.95; O -0.28 0.84 2.93; O 0.27 -3.10 0.01; O -2.30 1.12 -1.85; Zn 0.94 0.50 -2.98; O 0.47 3.05 0.85; O 2.64 -0.12 1.84; O 2.99 -0.01 -1.58"}, "cell's_gap_eV": {"r²SCAN": 1.16, "HSE06": 2.25, "DD-PBE0": 3.09, "HISS": 3.15, "HSE06, relaxed": 2.33}, "calculated_static_permittivity_in_the_correction": 13.2, "charges": [{"charge": "+2", "starting_structures": "31", "hydrogen_is": "one H on metal and a hydroxyl", "hydrogen": [{"nearest_O_Å": 2.555, "its_metals": "Zn at 1.61 Å (3 O), In at 2.17 Å (5 O)", "other_H_Å": 2.749, "Bader_charge_e": -0.47}, {"nearest_O_Å": 1.017, "next_O_Å": 1.58, "between_those_O_Å": 2.58, "nearest_O's_metals": "Ga at 1.93 Å (5 O), Zn at 2.12 Å (5 O), In at 2.27 Å (5 O)", "other_H_Å": 2.749, "Bader_charge_e": 0.62}], "from_the_chosen_site_Å": 1.63, "film's_change": {"furthest_move": "O by 0.54 Å", "move_over_0.5_Å": "1 O", "bonds_broken": "1 Ga–O and 1 Zn–O"}, "atoms_within_3.5_Å_xyz": "H -0.49 -1.25 -0.27; H 0.49 1.25 0.27; Zn 1.10 -1.16 -0.45; O -0.39 1.73 0.46; O 1.86 0.72 -0.32; In -1.96 0.90 -0.95; O -0.26 0.89 -2.41; O -1.00 -0.47 2.45; O 1.88 -1.51 1.37; Ga 1.35 1.62 -1.85; Zn -0.31 1.47 2.56; In -1.96 -1.92 1.19; O -3.23 -0.29 0.47; O 2.41 -1.37 -1.91; In 3.01 0.37 1.57; O 1.62 1.42 2.73", "H's_wavenumbers_cm⁻¹": [2692, 1602, 1224, 1191, 687, 543], "formation_energy_eV": {"r²SCAN": 2.52, "HSE06": 2.66, "DD-PBE0": 3.37, "HISS": 3.45, "HSE06, relaxed": 2.72}, "of_which_the_images'_correction_in_r²SCAN_eV": 0.39, "to_add_for_a_free_energy_eV": {"for its O, against 0.2 bar of O₂": {"100 °C": -0.39}, "for its H, against 0.05 bar of H₂": {"100 °C": 0.72}, "note": "Those two gases can't be in equilibrium together. In H₂, water sets a far lower potential for O, which wasn't calculated."}}, {"charge": "+1", "starting_structures": "2, of which 1 trapped their charge elsewhere in the film and 1 gave electrons to the conduction band", "no_form": "r²SCAN found none here, and the hybrids weren't tried."}, {"charge": "0", "starting_structures": "39", "hydrogen_is": "two H on metals", "hydrogen": [{"nearest_O_Å": 2.545, "its_metals": "Zn at 1.59 Å (3 O), In at 2.18 Å (5 O)", "other_H_Å": 2.622, "Bader_charge_e": -0.46}, {"nearest_O_Å": 2.529, "its_metals": "Ga at 1.69 Å (4 O), Zn at 1.69 Å (4 O)", "other_H_Å": 2.622, "Bader_charge_e": -0.45}], "from_the_chosen_site_Å": 1.03, "film's_change": {"furthest_move": "O by 1.57 Å", "move_over_0.5_Å": "3 O and 2 In", "bonds_broken": "2 In–O, 1 Ga–O and 2 Zn–O", "bonds_made": "4 In–O"}, "H's_wavenumbers_cm⁻¹": [1698, 1671, 915, 741, 560, 474], "formation_energy_eV": {"r²SCAN": 3.93, "HSE06": 3.86, "DD-PBE0": 3.85, "HISS": 4.0, "HSE06, relaxed": 3.83}, "to_add_for_a_free_energy_eV": {"for its O, against 0.2 bar of O₂": {"100 °C": -0.39}, "for its H, against 0.05 bar of H₂": {"100 °C": 0.6}, "note": "Those two gases can't be in equilibrium together. In H₂, water sets a far lower potential for O, which wasn't calculated."}}], "level_(+2/0)_from_the_conduction_edge_eV": {"r²SCAN": 0.7, "HSE06": 0.6, "DD-PBE0": 0.24, "HISS": 0.27, "HSE06, relaxed": 0.55}, "stable_charge_at_the_conduction_edge,_before_any_hop": {"r²SCAN": "+2", "HSE06": "+2", "DD-PBE0": "+2", "HISS": "+2", "HSE06, relaxed": "+2"}, "those_methods_agree_on_it": true, "formation_energy_of_this_site's_vacancy_with_no_H,_before_any_settling_elsewhere,_by_charge_eV": {"+2": {"r²SCAN": 3.07, "HSE06": 2.98, "DD-PBE0": 3.71, "HISS": 3.75, "HSE06, relaxed": 3.05}, "0": {"r²SCAN": 3.94, "HSE06": 3.66, "DD-PBE0": 3.7, "HISS": 4.07, "HSE06, relaxed": 3.65}}, "energy_of_filling_it_from_H₂,_for_each_H,_with_electrons_at_the_conduction_edge_eV": {"from charge 0 to 0": {"r²SCAN": 0.0, "HSE06": 0.1, "DD-PBE0": 0.08, "HISS": -0.04, "HSE06, relaxed": 0.09}, "from charge +2 to 0": {"r²SCAN": 0.43, "HSE06": 0.44, "DD-PBE0": 0.07, "HISS": 0.13, "HSE06, relaxed": 0.39}}, "notes": ["At charge 0, the film doesn't go back once the defect is undone, but in r²SCAN stays 0.16 eV over where it began."], "note_on_the_runs": "A run of rough relaxations has up to four, with the time of all and the steps of the longest.", "run_times": ["rough r²SCAN relaxations of a search, in our DFT code, 29 runs (161 to 162 atoms): 52 to 813 s each on 8 vCPUs (AMD EPYC, Intel Xeon).", "relaxations with a learned potential, and not DFT, 2 runs (162 atoms): 7 to 9 s each on one shared H100.", "r²SCAN relaxation and single point, in our DFT code, 3 runs (161 to 162 atoms): 148 to 229 s each on 8 vCPUs (AMD EPYC, Intel Xeon).", "single points in HSE06, DD-PBE0, HISS, with the search for lower states, in our DFT code, 3 runs (161 to 162 atoms): 35 s each on one H200.", "HSE06 relaxation and single point, in our DFT code, 3 runs (161 to 162 atoms): 20 to 22 s each on one H200.", "r²SCAN force constants by finite differences, in our DFT code, 3 runs (161 to 162 atoms): 159 to 410 s each on 8 vCPUs (AMD EPYC).", "the molecule O₂ in each method, in our DFT code (2 atoms): 48 s on one H200.", "the molecule H₂ in each method, in our DFT code (2 atoms): 104 s on one H200.", "r²SCAN relaxation and single point, in our DFT code (161 atoms): 11 s on one H200.", "single points in r²SCAN, HSE06, DD-PBE0, HISS, with the search for lower states, in our DFT code (161 atoms): 107 s on one H200.", "single points in HSE06, with the search for lower states, in our DFT code (161 atoms): 33 s on one H200."]}